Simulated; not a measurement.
{"material": "amorphous La₀.₆Al₀.₄O₁.₅ on Ge", "family": "amorphous insulators on silicon, germanium and other cubic channels", "design": {"channel": "Ge", "host": "La", "guest": "Al", "share": 0.4, "nitrogen": 0}, "what": "one periodic stack of amorphous La₀.₆Al₀.₄O₁.₅ and Ge(001), with two interfaces", "formula": "Al20La30Ge88O91", "method": "A stack is periodic, with two abrupt interfaces on Ge(001), and has no native oxide, interlayer, hydrogen or fixed charge. The insulator has just enough extra anions to take the electrons of the faces' cut bonds. The insulator was melted and quenched between the faces by the learned potential PET-MAD, with every mass set to 25 u, under restraints that keep the channel whole, its back bonds free of anions, the anions apart and the film unpolarised. Then r²SCAN relaxed it for up to about eight steps at one k-point, with the channel's inner planes held, and lined up the two sides by the potentials at their atoms. The insulator's edges are medians over 6 cells of the glass alone, which PET-MAD quenched and r²SCAN relaxed. They are from PBE0 with 1/ε∞ of exact exchange, in one snapshot of PET-MAD's zero-point and 300 K vibrations. The channel's edges are HSE06's at r²SCAN's lattice, with the valence edge raised as spin–orbit coupling raises r²SCAN's. The code is our DFT code, but for the channel's lattice and spin–orbit shift and the glass's ε∞, which are VASP's.", "check_against_measurements": {"summary": "This method failed its check, against internal photoemission from one group on 12 channels and photoemission from seven groups on silicon. Between channels, a change in the insulator's conduction edge over the channel's valence edge was 0.68 eV off (root mean square), where 0.5 was allowed and predicting no change gives 0.70. A change of insulator was 0.69 eV off for electrons, against 0.64, and 0.87 for holes, against 0.92. Without silica, both were about twice as far off as predicting no change. Against internal photoemission, the conduction edges of insulators other than silica lay 0.5 eV too low on silicon, on average, and 0.5 eV too high on germanium. Barriers for holes were 0.7 eV too high on average, and Al₂O₃'s and HfO₂'s on silicon 0.9 to 2.3 eV too high. Nine of the alloy channels weren't compared, SiGe among them. The channel's gap, which the barrier for electrons subtracts, is unchecked, as are the density, the permittivity and the bonds.", "properties": {}}, "caveats": ["The potential feels no long-range field, and it sets where the ions near the interface end up, and so the interface's dipole. Melting eight pairs again in r²SCAN moved their mean barriers by up to 0.7 eV, and the standard errors leave that out.", "A stack has a gap if r²SCAN gives it over 0.3 eV at its one k-point. The others are averaged in, and the mean is unsound if they are the majority.", "By our own rule, a cell is partly crystallised if its cations' strongest Bragg peak is over half a perfect crystal's. Glassy ones have 0.15 to 0.4 of it, and some lie between.", "The hybrid's gaps of these glasses can miss those of real films by about 2 eV either way. Silica's is 9.9 eV against a measured 8.9 (Afanas'ev and Stesmans, 2000)."], "against_photoemission": "This very pair wasn't compared. In the check's Hf₂La₂O₇ on Ge, the insulator's conduction edge over the channel's valence edge is 0.71 eV above one group's measured value, and the barrier for holes is 0.65 eV below what follows from that group's gap of the insulator. This design may miss by another amount.", "this_stack": {"electron_barrier_ev": 3.319, "hole_barrier_ev": 2.031, "r2scan_gap_at_one_k_point_ev": 0.999}, "mean_of_all_stacks": {"electron_barrier_ev": 3.033, "hole_barrier_ev": 2.317, "percent_with_a_gap": 90.0}, "partly_crystallised": false, "strongest_bragg_peak_of_the_cations": 0.281, "mean_atom_of_the_channel_faces": {"bonds_to_insulator_anions": 2.0, "bonds_to_insulator_cations": 0.0, "bonds_along_the_face": 0.0, "share_with_under_four_bonds": 0.0}, "largest_force_left_ev_angstrom": 0.245, "quench_ps": 13.8, "structure_from_learned_potential": {"lattice_angstrom": [[11.361, 0.0, 0.0], [0.0, 11.361, 0.0], [0.0, 0.0, 32.715]], "sites_fractional": [["Ge", 0.0253, 0.0325, 0.4362], ["Ge", 0.2373, 0.2489, 0.4331], ["Ge", 0.0327, 0.5178, 0.4301], ["Ge", 0.2432, 0.7296, 0.4286], ["Ge", 0.5398, 0.024, 0.4433], ["Ge", 0.7549, 0.2394, 0.4314], ["Ge", 0.5254, 0.5184, 0.4344], ["Ge", 0.7211, 0.7423, 0.4419], ["Ge", 0.1325, 0.3784, 0.3861], ["Ge", 0.385, 0.1241, 0.3977], ["Ge", 0.1289, 0.8814, 0.3934], ["Ge", 0.3864, 0.6227, 0.3887], ["Ge", 0.6356, 0.3782, 0.3917], ["Ge", 0.8835, 0.1222, 0.3891], ["Ge", 0.6272, 0.8807, 0.3939], ["Ge", 0.8745, 0.6335, 0.3964], ["Ge", 0.0015, 0.2523, 0.3463], ["Ge", 0.2564, 0.004, 0.3501], ["Ge", 0.9989, 0.7565, 0.3501], ["Ge", 0.2575, 0.5038, 0.3455], ["Ge", 0.5018, 0.2525, 0.3502], ["Ge", 0.7527, 0.9992, 0.348], ["Ge", 0.5046, 0.7567, 0.3479], ["Ge", 0.7563, 0.5068, 0.349], ["Ge", 0.125, 0.125, 0.3039], ["Ge", 0.375, 0.375, 0.3039], ["Ge", 0.125, 0.625, 0.3039], ["Ge", 0.375, 0.875, 0.3039], ["Ge", 0.625, 0.125, 0.3039], ["Ge", 0.875, 0.375, 0.3039], ["Ge", 0.625, 0.625, 0.3039], ["Ge", 0.875, 0.875, 0.3039], ["Ge", 0.0, 0.0, 0.2605], ["Ge", 0.25, 0.25, 0.2605], ["Ge", 0.0, 0.5, 0.2605], ["Ge", 0.25, 0.75, 0.2605], ["Ge", 0.5, 0.0, 0.2605], ["Ge", 0.75, 0.25, 0.2605], ["Ge", 0.5, 0.5, 0.2605], ["Ge", 0.75, 0.75, 0.2605], ["Ge", 0.125, 0.375, 0.217], ["Ge", 0.375, 0.125, 0.217], ["Ge", 0.125, 0.875, 0.217], ["Ge", 0.375, 0.625, 0.217], ["Ge", 0.625, 0.375, 0.217], ["Ge", 0.875, 0.125, 0.217], ["Ge", 0.625, 0.875, 0.217], ["Ge", 0.875, 0.625, 0.217], ["Ge", 0.0, 0.25, 0.1736], ["Ge", 0.25, 0.0, 0.1736], ["Ge", 0.0, 0.75, 0.1736], ["Ge", 0.25, 0.5, 0.1736], ["Ge", 0.5, 0.25, 0.1736], ["Ge", 0.75, 0.0, 0.1736], ["Ge", 0.5, 0.75, 0.1736], ["Ge", 0.75, 0.5, 0.1736], ["Ge", 0.125, 0.125, 0.1302], ["Ge", 0.375, 0.375, 0.1302], ["Ge", 0.125, 0.625, 0.1302], ["Ge", 0.375, 0.875, 0.1302], ["Ge", 0.625, 0.125, 0.1302], ["Ge", 0.875, 0.375, 0.1302], ["Ge", 0.625, 0.625, 0.1302], ["Ge", 0.875, 0.875, 0.1302], ["Ge", 0.0008, 0.9985, 0.0882], ["Ge", 0.2526, 0.2455, 0.0892], ["Ge", 0.0011, 0.4981, 0.086], ["Ge", 0.251, 0.7481, 0.0859], ["Ge", 0.5052, 0.9969, 0.0861], ["Ge", 0.7539, 0.2455, 0.0852], ["Ge", 0.5017, 0.4981, 0.0874], ["Ge", 0.756, 0.7441, 0.0869], ["Ge", 0.1205, 0.3598, 0.047], ["Ge", 0.3792, 0.1267, 0.0454], ["Ge", 0.1194, 0.8719, 0.0445], ["Ge", 0.3743, 0.6178, 0.0438], ["Ge", 0.6303, 0.3778, 0.0432], ["Ge", 0.8817, 0.1173, 0.0425], ["Ge", 0.6305, 0.8665, 0.0445], ["Ge", 0.8813, 0.6227, 0.041], ["Ge", 0.0182, 0.2279, 0.9982], ["Ge", 0.232, 0.016, 0.0063], ["Ge", 0.9885, 0.7652, 0.9975], ["Ge", 0.2595, 0.4682, 0.0071], ["Ge", 0.4831, 0.2744, 0.0019], ["Ge", 0.7763, 0.9692, 0.0018], ["Ge", 0.5197, 0.724, 0.0031], ["Ge", 0.7371, 0.5174, 0.9988], ["La", 0.651, 0.7943, 0.7157], ["La", 0.9286, 0.5706, 0.6969], ["O", 0.295, 0.9772, 0.9599], ["O", 0.1703, 0.7726, 0.7684], ["Al", 0.739, 0.5309, 0.9035], ["La", 0.926, 0.6176, 0.5229], ["O", 0.1179, 0.544, 0.7374], ["O", 0.6437, 0.0005, 0.724], ["O", 0.8815, 0.6696, 0.5838], ["La", 0.9661, 0.8313, 0.633], ["O", 0.8322, 0.7186, 0.7464], ["O", 0.2556, 0.3151, 0.482], ["O", 0.3225, 0.6271, 0.7103], ["O", 0.0679, 0.7403, 0.6947], ["O", 0.4577, 0.12, 0.606], ["O", 0.1494, 0.7664, 0.6109], ["La", 0.9875, 0.3648, 0.868], ["La", 0.476, 0.3478, 0.605], ["La", 0.7016, 0.6355, 0.6182], ["O", 0.1399, 0.6231, 0.4473], ["O", 0.2379, 0.0148, 0.626], ["O", 0.2655, 0.6409, 0.9068], ["O", 0.6736, 0.2579, 0.7597], ["La", 0.7974, 0.0723, 0.8291], ["Al", 0.8251, 0.2798, 0.7451], ["O", 0.9923, 0.4603, 0.4775], ["Al", 0.0559, 0.1992, 0.7772], ["La", 0.4341, 0.5555, 0.7763], ["O", 0.4264, 0.0761, 0.6911], ["O", 0.4907, 0.6467, 0.6026], ["O", 0.3638, 0.6906, 0.8267], ["O", 0.7212, 0.0234, 0.5472], ["O", 0.0002, 0.4813, 0.8098], ["La", 0.1811, 0.0132, 0.8264], ["La", 0.4482, 0.6414, 0.5316], ["O", 0.6319, 0.626, 0.9832], ["O", 0.0609, 0.7285, 0.9517], ["O", 0.3543, 0.1801, 0.8108], ["O", 0.0501, 0.5468, 0.8895], ["O", 0.9619, 0.7443, 0.8216], ["O", 0.4112, 0.9535, 0.8049], ["La", 0.9057, 0.3561, 0.6174], ["La", 0.7422, 0.2288, 0.9392], ["La", 0.0317, 0.2798, 0.5157], ["La", 0.6558, 0.8328, 0.9154], ["O", 0.905, 0.2221, 0.7866], ["O", 0.5573, 0.6128, 0.684], ["O", 0.6278, 0.5016, 0.7861], ["O", 0.046, 0.7776, 0.5116], ["Al", 0.0341, 0.9302, 0.5246], ["O", 0.9697, 0.0151, 0.4859], ["O", 0.8171, 0.2864, 0.4775], ["Al", 0.356, 0.1064, 0.6467], ["La", 0.3136, 0.1787, 0.931], ["O", 0.5838, 0.1275, 0.832], ["O", 0.783, 0.4777, 0.6542], ["La", 0.2495, 0.3929, 0.6951], ["La", 0.9924, 0.8642, 0.7485], ["O", 0.1184, 0.1559, 0.451], ["O", 0.5947, 0.4773, 0.8968], ["O", 0.1301, 0.2438, 0.8236], ["La", 0.8207, 0.5944, 0.802], ["O", 0.834, 0.4362, 0.7414], ["O", 0.3761, 0.7849, 0.6483], ["O", 0.2704, 0.3212, 0.8857], ["O", 0.1452, 0.1381, 0.9836], ["O", 0.7755, 0.6788, 0.9008], ["Al", 0.1064, 0.4357, 0.7753], ["Al", 0.9219, 0.1069, 0.6687], ["O", 0.4605, 0.244, 0.5281], ["O", 0.5802, 0.2789, 0.6608], ["O", 0.5206, 0.2231, 0.9525], ["O", 0.3802, 0.8776, 0.5779], ["Al", 0.4652, 0.8095, 0.8162], ["O", 0.7886, 0.2245, 0.8758], ["O", 0.1695, 0.4983, 0.9657], ["Al", 0.1308, 0.6024, 0.9297], ["O", 0.7137, 0.0278, 0.9576], ["O", 0.1053, 0.3095, 0.744], ["O", 0.8211, 0.0644, 0.6282], ["O", 0.4265, 0.3749, 0.7315], ["O", 0.175, 0.1838, 0.5623], ["O", 0.4617, 0.4671, 0.4805], ["O", 0.369, 0.3749, 0.9809], ["Al", 0.3781, 0.3643, 0.5104], ["O", 0.2705, 0.2367, 0.643], ["O", 0.3551, 0.0494, 0.8815], ["La", 0.9533, 0.8349, 0.8832], ["Al", 0.4995, 0.8093, 0.6055], ["La", 0.3524, 0.0618, 0.5449], ["Al", 0.1587, 0.1579, 0.6144], ["La", 0.6324, 0.347, 0.8315], ["O", 0.8763, 0.2098, 0.5599], ["O", 0.7721, 0.9213, 0.8706], ["O", 0.1631, 0.8427, 0.8667], ["O", 0.0623, 0.4636, 0.6494], ["O", 0.7782, 0.4561, 0.9513], ["O", 0.8048, 0.4604, 0.861], ["O", 0.3074, 0.7785, 0.4746], ["O", 0.512, 0.8336, 0.8681], ["La", 0.6769, 0.236, 0.528], ["La", 0.6282, 0.4197, 0.708], ["O", 0.8149, 0.7284, 0.6648], ["O", 0.0814, 0.0508, 0.7677], ["O", 0.7496, 0.8091, 0.4901], ["O", 0.2389, 0.4498, 0.8034], ["O", 0.9495, 0.2582, 0.9521], ["La", 0.5019, 0.1365, 0.7513], ["Al", 0.4423, 0.0734, 0.8377], ["O", 0.6418, 0.1432, 0.4539], ["O", 0.4741, 0.7796, 0.9566], ["O", 0.3525, 0.452, 0.5534], ["O", 0.3428, 0.5007, 0.6421], ["Al", 0.8492, 0.0622, 0.5754], ["Al", 0.271, 0.8567, 0.6172], ["La", 0.6273, 0.0684, 0.6566], ["O", 0.988, 0.0152, 0.8508], ["O", 0.2551, 0.6684, 0.5434], ["Al", 0.6553, 0.8992, 0.5234], ["O", 0.4353, 0.3991, 0.836], ["O", 0.5491, 0.7493, 0.7766], ["O", 0.5319, 0.9682, 0.4945], ["O", 0.0136, 0.4457, 0.5606], ["Al", 0.1846, 0.6823, 0.7246], ["O", 0.6147, 0.6315, 0.4594], ["O", 0.9611, 0.9708, 0.6881], ["Al", 0.4118, 0.6347, 0.6628], ["La", 0.1816, 0.5495, 0.5962], ["La", 0.1541, 0.6573, 0.8303], ["O", 0.0262, 0.1824, 0.6382], ["Al", 0.2038, 0.7862, 0.5156], ["O", 0.6064, 0.8613, 0.6402], ["Al", 0.2879, 0.3143, 0.8292], ["La", 0.3328, 0.8368, 0.9063], ["O", 0.8782, 0.8652, 0.9773], ["O", 0.593, 0.7971, 0.5569], ["La", 0.4, 0.487, 0.8983], ["O", 0.8498, 0.2151, 0.697], ["O", 0.9618, 0.9598, 0.5697], ["O", 0.1901, 0.9387, 0.527], ["O", 0.6557, 0.3872, 0.5727]]}, "structure_after_r2scan": {"lattice_angstrom": [[11.361, 0.0, 0.0], [0.0, 11.361, 0.0], [0.0, 0.0, 32.715]], "sites_fractional": [["Ge", 0.0191, 0.0261, 0.4332], ["Ge", 0.228, 0.2429, 0.4307], ["Ge", 0.0288, 0.515, 0.4286], ["Ge", 0.242, 0.7264, 0.4271], ["Ge", 0.5345, 0.0199, 0.4395], ["Ge", 0.7495, 0.2349, 0.4291], ["Ge", 0.5205, 0.5112, 0.4318], ["Ge", 0.7137, 0.7378, 0.4396], ["Ge", 0.1268, 0.3756, 0.3848], ["Ge", 0.3799, 0.1227, 0.3968], ["Ge", 0.1276, 0.8776, 0.3923], ["Ge", 0.3835, 0.6199, 0.3875], ["Ge", 0.6333, 0.3748, 0.3897], ["Ge", 0.8795, 0.1192, 0.3873], ["Ge", 0.6235, 0.8771, 0.3918], ["Ge", 0.8716, 0.6318, 0.3962], ["Ge", 0.9987, 0.2494, 0.345], ["Ge", 0.2541, 0.002, 0.349], ["Ge", 0.9967, 0.7537, 0.3493], ["Ge", 0.254, 0.5008, 0.3448], ["Ge", 0.4991, 0.2497, 0.3491], ["Ge", 0.7497, 0.9964, 0.3465], ["Ge", 0.5018, 0.7533, 0.3465], ["Ge", 0.7549, 0.5057, 0.3481], ["Ge", 0.125, 0.125, 0.3039], ["Ge", 0.375, 0.375, 0.3039], ["Ge", 0.125, 0.625, 0.3039], ["Ge", 0.375, 0.875, 0.3039], ["Ge", 0.625, 0.125, 0.3039], ["Ge", 0.875, 0.375, 0.3039], ["Ge", 0.625, 0.625, 0.3039], ["Ge", 0.875, 0.875, 0.3039], ["Ge", 0.0, 0.0, 0.2605], ["Ge", 0.25, 0.25, 0.2605], ["Ge", 0.0, 0.5, 0.2605], ["Ge", 0.25, 0.75, 0.2605], ["Ge", 0.5, 0.0, 0.2605], ["Ge", 0.75, 0.25, 0.2605], ["Ge", 0.5, 0.5, 0.2605], ["Ge", 0.75, 0.75, 0.2605], ["Ge", 0.125, 0.375, 0.217], ["Ge", 0.375, 0.125, 0.217], ["Ge", 0.125, 0.875, 0.217], ["Ge", 0.375, 0.625, 0.217], ["Ge", 0.625, 0.375, 0.217], ["Ge", 0.875, 0.125, 0.217], ["Ge", 0.625, 0.875, 0.217], ["Ge", 0.875, 0.625, 0.217], ["Ge", 0.0, 0.25, 0.1736], ["Ge", 0.25, 0.0, 0.1736], ["Ge", 0.0, 0.75, 0.1736], ["Ge", 0.25, 0.5, 0.1736], ["Ge", 0.5, 0.25, 0.1736], ["Ge", 0.75, 0.0, 0.1736], ["Ge", 0.5, 0.75, 0.1736], ["Ge", 0.75, 0.5, 0.1736], ["Ge", 0.125, 0.125, 0.1302], ["Ge", 0.375, 0.375, 0.1302], ["Ge", 0.125, 0.625, 0.1302], ["Ge", 0.375, 0.875, 0.1302], ["Ge", 0.625, 0.125, 0.1302], ["Ge", 0.875, 0.375, 0.1302], ["Ge", 0.625, 0.625, 0.1302], ["Ge", 0.875, 0.875, 0.1302], ["Ge", 0.9992, 0.0005, 0.0879], ["Ge", 0.251, 0.2453, 0.0885], ["Ge", 0.9981, 0.5003, 0.0863], ["Ge", 0.2485, 0.751, 0.0855], ["Ge", 0.5016, 0.0005, 0.0863], ["Ge", 0.7498, 0.25, 0.0852], ["Ge", 0.4967, 0.5033, 0.0872], ["Ge", 0.7553, 0.7455, 0.0871], ["Ge", 0.1179, 0.3633, 0.0476], ["Ge", 0.3754, 0.1268, 0.043], ["Ge", 0.1171, 0.8751, 0.0429], ["Ge", 0.3697, 0.6219, 0.0419], ["Ge", 0.6244, 0.3842, 0.0431], ["Ge", 0.8795, 0.123, 0.0428], ["Ge", 0.6294, 0.8707, 0.0461], ["Ge", 0.8774, 0.6233, 0.0396], ["Ge", 0.0137, 0.2363, 0.9977], ["Ge", 0.2229, 0.0221, 0.003], ["Ge", 0.9828, 0.768, 0.9962], ["Ge", 0.2515, 0.4718, 0.0061], ["Ge", 0.477, 0.282, 0.0017], ["Ge", 0.7721, 0.9751, 0.003], ["Ge", 0.5152, 0.7363, 0.0039], ["Ge", 0.7249, 0.5257, 0.9972], ["La", 0.6381, 0.7856, 0.7151], ["La", 0.9214, 0.5683, 0.6944], ["O", 0.2673, 0.9832, 0.9543], ["O", 0.1694, 0.7764, 0.7663], ["Al", 0.7325, 0.5267, 0.9007], ["La", 0.9141, 0.6083, 0.522], ["O", 0.1057, 0.5459, 0.7397], ["O", 0.628, 0.9905, 0.7191], ["O", 0.8671, 0.667, 0.5814], ["La", 0.9514, 0.828, 0.6312], ["O", 0.8179, 0.716, 0.7458], ["O", 0.2467, 0.3093, 0.4788], ["O", 0.3076, 0.6147, 0.7067], ["O", 0.058, 0.7373, 0.6933], ["O", 0.438, 0.1073, 0.6036], ["O", 0.131, 0.7563, 0.6068], ["La", 0.9971, 0.3627, 0.8692], ["La", 0.4593, 0.3347, 0.6027], ["La", 0.6882, 0.6336, 0.6164], ["O", 0.1425, 0.6146, 0.4432], ["O", 0.2203, 0.0026, 0.6231], ["O", 0.2845, 0.6436, 0.922], ["O", 0.6711, 0.2525, 0.754], ["La", 0.7903, 0.0591, 0.8248], ["Al", 0.823, 0.2695, 0.7402], ["O", 0.9891, 0.4557, 0.4753], ["Al", 0.0541, 0.184, 0.7726], ["La", 0.4289, 0.5348, 0.7696], ["O", 0.4091, 0.0666, 0.6891], ["O", 0.4754, 0.6357, 0.6003], ["O", 0.3651, 0.6502, 0.8296], ["O", 0.7036, 0.0154, 0.5446], ["O", 0.9968, 0.4651, 0.8095], ["La", 0.1853, 0.9819, 0.8146], ["La", 0.4327, 0.631, 0.5291], ["O", 0.6257, 0.6397, 0.9812], ["O", 0.0487, 0.7294, 0.9495], ["O", 0.3414, 0.1521, 0.8087], ["O", 0.0764, 0.548, 0.8874], ["O", 0.9563, 0.7185, 0.8182], ["O", 0.3962, 0.9178, 0.8168], ["La", 0.8941, 0.3444, 0.6173], ["La", 0.7387, 0.2296, 0.9352], ["La", 0.0192, 0.2728, 0.5143], ["La", 0.6573, 0.8282, 0.9179], ["O", 0.9, 0.1927, 0.778], ["O", 0.5425, 0.6003, 0.6822], ["O", 0.6221, 0.4876, 0.7819], ["O", 0.0332, 0.7679, 0.5063], ["Al", 0.0178, 0.9195, 0.5206], ["O", 0.9569, 0.0059, 0.4814], ["O", 0.8083, 0.284, 0.475], ["Al", 0.3375, 0.0942, 0.645], ["La", 0.3189, 0.1843, 0.9278], ["O", 0.5785, 0.1117, 0.8209], ["O", 0.7743, 0.4733, 0.6512], ["La", 0.2353, 0.3829, 0.6918], ["La", 0.978, 0.8635, 0.7483], ["O", 0.1105, 0.1491, 0.4481], ["O", 0.5902, 0.4716, 0.89], ["O", 0.1208, 0.2293, 0.8201], ["La", 0.8154, 0.5772, 0.7981], ["O", 0.8353, 0.4266, 0.7392], ["O", 0.3579, 0.7726, 0.6449], ["O", 0.2617, 0.3173, 0.881], ["O", 0.1399, 0.1488, 0.9836], ["O", 0.774, 0.6741, 0.8994], ["Al", 0.0979, 0.4237, 0.7728], ["Al", 0.9041, 0.0976, 0.6654], ["O", 0.4483, 0.2316, 0.5243], ["O", 0.5714, 0.2657, 0.6568], ["O", 0.5219, 0.2326, 0.9534], ["O", 0.361, 0.8636, 0.5741], ["Al", 0.4625, 0.7758, 0.8204], ["O", 0.7874, 0.2125, 0.8718], ["O", 0.143, 0.504, 0.9707], ["Al", 0.1375, 0.6077, 0.9314], ["O", 0.709, 0.0355, 0.9596], ["O", 0.0933, 0.302, 0.7402], ["O", 0.8054, 0.0513, 0.6251], ["O", 0.4194, 0.3555, 0.7268], ["O", 0.1611, 0.174, 0.5591], ["O", 0.4575, 0.4557, 0.4771], ["O", 0.3577, 0.3749, 0.9811], ["Al", 0.3704, 0.3549, 0.5071], ["O", 0.2531, 0.2252, 0.6401], ["O", 0.3937, 0.0514, 0.8863], ["La", 0.9493, 0.8186, 0.8776], ["Al", 0.4807, 0.7975, 0.6023], ["La", 0.3375, 0.0516, 0.542], ["Al", 0.1438, 0.1449, 0.6111], ["La", 0.6309, 0.3344, 0.8273], ["O", 0.8614, 0.2, 0.5571], ["O", 0.7765, 0.9286, 0.8763], ["O", 0.1619, 0.8243, 0.8645], ["O", 0.0524, 0.4555, 0.6481], ["O", 0.7614, 0.4582, 0.9506], ["O", 0.8094, 0.4518, 0.8619], ["O", 0.3005, 0.7725, 0.4741], ["O", 0.5162, 0.7871, 0.8715], ["La", 0.6642, 0.2307, 0.5254], ["La", 0.6285, 0.4079, 0.7021], ["O", 0.803, 0.7229, 0.6632], ["O", 0.0995, 0.0449, 0.7571], ["O", 0.7385, 0.8042, 0.4875], ["O", 0.2348, 0.4311, 0.7983], ["O", 0.946, 0.2674, 0.9514], ["La", 0.4918, 0.1465, 0.7461], ["Al", 0.4423, 0.0577, 0.8358], ["O", 0.6338, 0.1398, 0.4497], ["O", 0.4743, 0.8151, 0.9613], ["O", 0.3423, 0.4424, 0.5497], ["O", 0.33, 0.4884, 0.6387], ["Al", 0.8333, 0.0524, 0.5723], ["Al", 0.253, 0.8451, 0.6141], ["La", 0.6081, 0.0515, 0.6523], ["O", 0.9766, 0.9698, 0.8278], ["O", 0.2384, 0.656, 0.5398], ["Al", 0.6402, 0.8912, 0.5204], ["O", 0.4327, 0.3709, 0.8281], ["O", 0.5351, 0.7334, 0.776], ["O", 0.522, 0.9605, 0.4895], ["O", 0.0008, 0.4351, 0.5589], ["Al", 0.1752, 0.6806, 0.723], ["O", 0.6087, 0.6253, 0.4556], ["O", 0.9372, 0.9643, 0.6878], ["Al", 0.399, 0.6231, 0.6593], ["La", 0.1688, 0.5398, 0.5937], ["La", 0.1458, 0.6427, 0.8237], ["O", 0.0104, 0.1658, 0.634], ["Al", 0.1904, 0.7778, 0.5136], ["O", 0.5898, 0.8451, 0.6365], ["Al", 0.2807, 0.2952, 0.8254], ["La", 0.3327, 0.8395, 0.9058], ["O", 0.8687, 0.8666, 0.9787], ["O", 0.5748, 0.7878, 0.5528], ["La", 0.3961, 0.5025, 0.8839], ["O", 0.8397, 0.2181, 0.6896], ["O", 0.9442, 0.949, 0.5654], ["O", 0.1733, 0.9305, 0.5233], ["O", 0.6365, 0.379, 0.5687]]}, "definitions": "The barrier for holes is the channel's valence edge less the insulator's, and that for electrons is the insulator's conduction edge less the channel's. By our own rule, the glass's valence edge passes over one filled level for every 20 anions, which in oxides usually puts it 0.2 to 0.7 eV under the highest, and with nitrogen can put it further. Its conduction edge passes over up to as many empty levels that are spread over fewer than ten atoms.", "run_times": ["r²SCAN and HSE06 on the channel's crystal in our DFT code (8 atoms): 44 s on 16 vCPUs (Intel Xeon).", "melt, quench and vibrations of the glass with PET-MAD, 6 runs (100 atoms): 806 to 864 s each on 4 vCPUs (Intel Xeon).", "r²SCAN relaxation of the glass in our DFT code, 6 runs (100 atoms): 93 to 363 s each on 16 vCPUs (AMD EPYC, Intel Xeon).", "levels of the glass in our DFT code, once with HSE06 and twice with dielectric-dependent PBE0, 6 runs (100 atoms): 216 to 385 s each on 16 vCPUs (AMD EPYC).", "melt and quench of the insulator on the channel with PET-MAD, 10 runs (229 atoms): 502 to 1,513 s each on 16 vCPUs (AMD EPYC, Intel Xeon).", "r²SCAN relaxation of the stack in our DFT code, 10 runs (229 atoms): 319 to 1,309 s each on 16 vCPUs (AMD EPYC, Intel Xeon)."]}